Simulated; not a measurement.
{"step": "TaI5* + AlH2* → TaI4* + AlH2I*", "face": "Al₃Ta(110)", "about": "Part of a network of reactions for the thermal atomic layer deposition of Al3Ta on itself. The slab was cut from the crystal at rev-vdW-DF2's lattice (a = 3.846, c = 8.550 Å), and is 8.1 Å thick, with its lowest 57% of atoms held and Al outermost. In rev-vdW-DF2 it had the lowest surface energy of 23 endings of 9 low-index faces that aren't polar, each in its smallest cell, at chemical potentials midway between those of the film's equilibria with its two neighbouring solids. In rev-vdW-DF2's tests of this slab with Cl, CO and an adatom, a finer k-mesh than the energies' moved an energy of adsorption by up to 0.01 eV (0.7%), a wider cell (where the site was the same) by 0.01 eV (0.6%), and more held layers by 0.04 eV (2.3%), where the percentages are of those energies' mean size.", "method": "Plane-wave PAW DFT in our DFT code. rev-vdW-DF2 made the structures and vibrations, from starts that learned potentials proposed, and r²SCAN+rVV10, optB88-vdW and RPBE are single points on those structures. optB88-vdW is close kin to rev-vdW-DF2, so their agreement shows little, and RPBE has no dispersion, so it binds large fragments too weakly. A star marks what is adsorbed. Each fragment is alone in its cell on a clean face, where a film that grows is crowded and rough. Energies are electronic, with no zero-point energy unless they say so. The slab is Al66Ta18, with its lowest 48 atoms held, in a cell of 1.40 nm² by 25 Å, with a dipole correction. Its k-mesh is 2×2 shifted for structures and 3×3 for energies, which are extrapolated from a Gaussian smearing of 0.2 eV. Each energy had a search for lower electronic states. rev-vdW-DF2's also tested for a magnet, and the other methods have spin only where it found one. Wavenumbers are with the slab held still, so by the reduced mass the stretch of a bond to one of its atoms is too low, by up to about half where that atom is much the lighter. Reactants and products are each at their lowest found, and apart, from runs that aren't among those timed here. For a metal complex that any cycle doses, a whole silane, H2, O2, O3 and N2O, that is only among the forms in which it lands from the gas. Atoms count as bonded within 1.22 times the sum of their covalent radii plus 0.1 Å, and hollows of different stacking aren't told apart.", "search": "The learned potential PET-MAD began 18 scans and 40 guesses with the bonds half made, and refined the lowest, which it also tried at 24 other places. Another learned potential climbed from 32 copies of the lowest tops. DFT tried 2 of the lowest paths, and a lower one may exist. Moves between sites and conformers are taken to be faster than the step. One calculator jumped between all these structures, which is the likely cause of any warning on its trajectory's energy.", "known_errors": ["Against 15 barriers of small molecules on Ru, Rh, Ir and NiAl, derived from measurements (three are those of functionals that match molecular beams, one of them RPBE), the mean absolute error was 0.41 eV (46% of the mean size) in rev-vdW-DF2, 0.50 (55%) in r²SCAN+rVV10, 0.35 (39%) in optB88-vdW and 0.16 (18%) in RPBE. On average rev-vdW-DF2 put the 7 from the gas 0.56 eV (77%) too low, the 5 splittings on the surface 0.29 eV (31%) too low and the 3 recombinations 0.28 eV (22%) too high. In rev-vdW-DF2, 29 differences between them of over 0.2 eV (0.87 on average) were 58% off, and 86% had the right sign. So rev-vdW-DF2 missed our pass mark (0.2 eV and 25%, with differences under 50% off and 85% right in sign). RPBE met it. Trends between faces are barely tested. No measured case had a halogen, a precursor or a large ligand, or was on Mo or a silicide.", "In all 26 whole reactions that were checked against tabulated enthalpies (of metal halides, carbonyls and RuO₄), all four methods put the way from the gaseous precursor to the film too far uphill, by a mean 1.6 to 1.9 eV a molecule (47% to 57% of the mean size). Their spread doesn't show this error, and how it's shared among the steps is unknown.", "A random 162 steps were searched again on PET-MAD alone, about three times as hard and from another seed. In rev-vdW-DF2 its top was over 0.1 eV lower (about 14% of a typical barrier) in 24, and that much higher in 11. Only 10 of the lower ones were converged saddles that lead to the products, and those were at most 0.5 eV lower.", "As a test of the program alone, VASP made r²SCAN+rVV10 single points on the same structures for 1099 steps of smaller fragments without spin. Its barriers differed from our DFT code's by a mean 0.004 eV (0.6% of their mean size), and by at most 0.03."], "outcome": "The top is a saddle that was converged on DFT's forces, with a negative curvature along its mode. DFT relaxations from its two sides gave the structures before and after it. Those could stop at 0.05 eV/Å, so either may be a shelf and no true minimum.", "top_above_the_reactants_eV": {"rev-vdW-DF2": 0.01, "r²SCAN+rVV10": 0.11, "optB88-vdW": 0.04, "RPBE": 0.18, "range": "0.17 eV, of values near zero (0.10 eV without RPBE)"}, "reaction_energy_eV": {"rev-vdW-DF2": -1.78, "r²SCAN+rVV10": -1.74, "optB88-vdW": -1.74, "RPBE": -1.76, "range": "0.04 eV, 2% of their mean size (0.04 eV without RPBE)", "signs": "agree"}, "rates": {"about": "By transition-state theory, at kT/h over the highest in free energy of the top and the two sides, with no tunnelling, diffusion or count of equivalent paths. Where two fragments meet, a constant is per site, and is to be multiplied by both coverages. The adsorbate's atoms vibrate harmonically on a rigid slab, with imaginary modes and those under 50 cm⁻¹ raised to that, which understates the entropy of what is loosely bound.", "°C": [200, 300, 400], "forward": {"rev-vdW-DF2_zero_point_change_to_the_top_eV": 0.0, "rev-vdW-DF2_prefactor_over_the_top_at_300_°C_per_s": "3.0e+12", "log10_rate_constant_per_s": {"rev-vdW-DF2": [12.4, 12.4, 12.4], "r²SCAN+rVV10": [11.3, 11.5, 11.6], "optB88-vdW": [12.1, 12.1, 12.2], "RPBE": [10.6, 10.9, 11.1], "range": [1.8, 1.5, 1.3], "range_without_RPBE": [1.1, 0.9, 0.8]}}, "backward": {"rev-vdW-DF2_zero_point_change_to_the_top_eV": -0.03, "rev-vdW-DF2_prefactor_over_the_top_at_300_°C_per_s": "5.5e+12", "log10_rate_constant_per_s": {"rev-vdW-DF2": [-6.1, -2.7, -0.4], "r²SCAN+rVV10": [-6.8, -3.3, -0.9], "optB88-vdW": [-5.9, -2.6, -0.3], "RPBE": [-7.6, -4.0, -1.5], "range": [1.7, 1.4, 1.2], "range_without_RPBE": [0.9, 0.7, 0.6]}}}, "in_rev-vdW-DF2": {"apart": {"TaI5*": "Ta to 3 Al and 1 Ta; I to 2 Al (×2); I to 1 Al (×2)", "AlH2*": "Al to 3 Al and 1 Ta; H to 1 Al", "AlH2I*": "Al to 2 Al and 1 Ta; H to 1 Al (×2)", "TaI4*": "Ta to 4 Al and 1 Ta; I to 2 Al (×2); I to 1 Al (×2)"}, "along_the_path": {"before": {"eV_against_the_top_on_the_structures_mesh": -0.16, "parting_Ta1–I2_Å": 3.02, "forming_I2–Al7_Å": 3.63, "bonded": "Ta to 3 Al and 1 Ta; I to 2 Al (×2); I to 1 Al (×2); Al to 3 Al and 1 Ta; H to 1 Al"}, "top": {"eV_against_the_top_on_the_structures_mesh": 0.0, "parting_Ta1–I2_Å": 3.23, "forming_I2–Al7_Å": 3.52, "bonded": "Ta to 5 Al; I to 2 Al (×3); I to 1 Al; Al to 3 Al and 1 Ta; H to 1 Al"}, "after": {"eV_against_the_top_on_the_structures_mesh": -0.94, "parting_Ta1–I2_Å": 5.04, "forming_I2–Al7_Å": 2.92, "bonded": "Ta to 5 Al; I to 1 Al (×2); I to 2 Al (×2); Al to 2 Al and 1 Ta; H to 1 Al"}}, "at_the_top": {"bonds_to_the_slab_Å": {"Ta1–Al(s)": [2.87, 2.87, 2.9, 3.14, 3.18], "I2–Al(s)": [2.79, 2.86], "I3–Al(s)": [2.64], "I4–Al(s)": [2.68, 3.19], "I5–Al(s)": [2.85, 2.9], "Al7–Al(s)": [2.62, 2.88, 3.05], "Al7–Ta(s)": [2.69], "H9–Al(s)": [1.73]}, "own_bonds_Å": {"Ta1–I2": 3.23, "Ta1–I3": 2.98, "Ta1–I4": 3.21, "Ta1–I5": 3.05, "Ta1–I6": 2.86, "Al7–H8": 1.59, "Al7–H9": 1.81}, "bader_charge_e": -2.42, "bader_charges_e": {"Ta1": 0.7, "I2": -0.61, "I3": -0.6, "I4": -0.59, "I5": -0.58, "I6": -0.44, "Al7": 1.24, "H8": -0.67, "H9": -0.86}, "work_function_eV": {"clean": 4.01, "with_it": 4.83}, "d_band_centre_of_the_bonded_atoms_when_clean_eV": 0.47, "largest_move_of_a_slab_atom_Å": 0.18, "wavenumbers_cm-1": "22i 21 28 33 44 47 58 65 74 76 82 88 100 108 114 117 123 127 140 208 268 347 467 502 1128 1368 1874", "structure_Å": "Ta1 0.00 0.00 1.71; I2 -2.26 -2.18 2.47; I3 1.84 2.11 2.74; I4 2.56 -1.74 2.58; I5 -2.28 1.84 2.55; I6 -0.13 -0.30 4.55; Al7 0.09 -4.58 1.42; H8 0.60 -4.36 2.91; H9 -1.03 -5.95 1.75; Al(s) 0.37 0.04 -1.16; Al(s) -0.97 -2.09 0.00; Al(s) 1.69 2.16 0.11; Al(s) 1.66 -2.10 0.08; Al(s) -0.96 2.13 0.05; Al(s) -3.76 -2.14 0.04; Al(s) 4.42 -2.10 0.02; Al(s) -3.74 2.12 0.06; Ta(s) 0.35 -4.27 -1.23; Al(s) 1.74 -6.47 -0.01; Al(s) -1.08 -6.53 0.12"}}, "notes": ["Past the top further bonds part, to give AlH2I* + TaI2* + 2 I*, so the path doesn't end at the equation's products, and any backward rate follows only from detailed balance."], "notes_on_the_results": {"doubts": ["The minimum just before the top, with the reactants side by side, lies 0.13 eV below them apart, so the barrier from there is that much higher."]}, "run_times": ["a search for a fragment's poses with the learned potential PET-MAD (90 atoms): 703 s on 16 vCPUs (Intel Xeon).", "a search for a step's saddles with the learned potential PET-MAD (93 atoms): 646 s on 16 vCPUs (AMD EPYC).", "rev-vdW-DF2 search for a saddle and its ends in our DFT code, with the learned potential PET-MAD choosing the steps, 2 runs (93 atoms): 2,387 to 3,072 s each on 16 vCPUs (Intel Xeon).", "rev-vdW-DF2 relaxation of a slab in our DFT code (84 atoms): 35 s on 16 vCPUs (AMD EPYC).", "rev-vdW-DF2 single point on a slab in our DFT code, with a search for lower electronic states, 3 runs (84 to 93 atoms): 18 to 515 s each on 16 vCPUs (AMD EPYC, Intel Xeon).", "r²SCAN+rVV10 single point on a slab in our DFT code, with a search for lower electronic states, 2 runs (84 to 93 atoms): 126 to 179 s each on 16 vCPUs (AMD EPYC).", "optB88-vdW single point on a slab in our DFT code, with a search for lower electronic states, 2 runs (84 to 93 atoms): 29 to 57 s each on 16 vCPUs (AMD EPYC).", "RPBE single point on a slab in our DFT code, with a search for lower electronic states, 2 runs (84 to 93 atoms): 28 to 46 s each on 16 vCPUs (AMD EPYC).", "searches for saddles and their ends with a learned potential, and not DFT (93 atoms): 21 s on one shared H100.", "rev-vdW-DF2 force constants of an adsorbate by finite differences in our DFT code, 2 runs (93 atoms): 700 to 843 s each on 16 vCPUs (AMD EPYC, Intel Xeon)."]}